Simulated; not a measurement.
{"formula": "Ag5ZnGa2", "space_group": "Pbam", "property": "orbital make-up of the electronic states", "method": {"name": "r²SCAN, with Löwdin's projections of the states", "program": "our DFT code", "known_error": "In our tests on 61 crystals, our DFT code and VASP agreed within 0.05 eV on a centre and 1 point on a share nine times in ten, but another choice of orbitals often changes a share by 10 to 60% of itself, and typically moves a centre by 0.1 eV, or by 0.3 for an early metal's d and 0.7 for a metal's p."}, "notes": ["Our DFT code projects the states on free atoms' orbitals, made orthogonal by Löwdin's method, and our own script averages over energy, so counts and shares are approximate.", "A shell's centre is the mean energy of the middle 80% of its filled states, over all its element's atoms, and its marks are the means around their 10% and 90% points. Its count includes its share of the bonds, so a formally empty shell has one too.", "In our tests against measurement (in arXiv:1505.05245 and arXiv:2007.11150), r²SCAN put the d states of Zn and Cd 1.6 to 3.2 eV too high.", "Energies are from the Fermi level, and states are counted down to −12 eV, or −17 for Zn 3d, Ga 4s and Ga 4p. A shell may have gaps between its marks, so its centre is a mean and needn't be a level. Weight in a distant band can pull a mark far out, and the centre too.", "Densities of states are of both spins, and are converged to about 5%, except beside narrow peaks and in dips. Those at the Fermi level are averaged over about 0.1 eV, so beside a steep edge they take in its tail.", "The rest of the states lies in shells that aren't named, such as most elements' outer s, or in no orbital, as between the atoms. Most metals' empty p shells aren't projected on, so their neighbours' counts and shares take in part of that weight."], "structure": {"cell": {"a": 5.719, "b": 11.349, "c": 4.081}, "sites": [["Ag", "2a", 0, 0, 0], ["Ag", "4g", 0.0176, 0.2554, 0], ["Ag", "4h", 0.233, 0.6181, 0.5], ["Zn", "2c", 0, 0.5, 0], ["Ga", "4h", 0.2367, 0.8718, 0.5]], "relaxed_in": "r²SCAN", "starting_structure": "a calculated one from the Alexandria database"}, "values": {"filled_shells": {"Ag 4d": {"electrons_per_atom": 9.8, "centre_eV": -5.24, "lower_mark_eV": -6.5, "upper_mark_eV": -4.0}, "Zn 3d": {"electrons_per_atom": 10.0, "centre_eV": -7.8, "lower_mark_eV": -8.0, "upper_mark_eV": -7.1}, "Ga 4s": {"electrons_per_atom": 1.5, "centre_eV": -6.44, "lower_mark_eV": -9.1, "upper_mark_eV": -1.4}, "Ga 4p": {"electrons_per_atom": 2.7, "centre_eV": -3.43, "lower_mark_eV": -7.0, "upper_mark_eV": -0.5}}, "states_at_the_fermi_level_per_eV_per_atom": 0.28, "mean_states_per_eV_per_atom_in_ranges_from_the_fermi_level": {"−1.5 to 0 eV": 0.3, "−0.3 to 0 eV": 0.31, "0 to 0.3 eV": 0.28, "0 to 1.5 eV": 0.27}, "shares_at_the_fermi_level_percent": {"Ga 4p": 46, "Ag 4d": 12, "Ga 4s": 12, "the rest": 30}, "states_at_the_fermi_level_per_eV_per_atom_of_its_element": {"Ag 4d": 0.055, "Zn 3d": 0.007, "Ga 4s": 0.13, "Ga 4p": 0.5}}, "ground_state": {"method": "r²SCAN", "program": "our DFT code", "energy_above_hull_meV_per_atom": 51, "magnetic_order": "none"}, "notes_on_the_results": {"notes": ["Within 1.5 eV of the Fermi level the density of states, per eV and atom and averaged over about 0.1 eV, is highest (0.35) at the lower end of that range. Within 1.5 eV of the Fermi level it is lowest (0.25) at +1.00 eV."]}, "run_times": {"this_property": ["Our DFT code, r²SCAN single point with density of states (16 atoms, 162 k-points, 1,152-point k-mesh for the density of states): 68 s on 16 vCPUs (Intel Xeon)."]}}